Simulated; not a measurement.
{"formula": "LaZnAsO", "space_group": "R-3m", "property": "electronic permittivity and Born charges", "method": {"name": "HSE06 perturbation theory, with the ions held, on the structure from r²SCAN", "program": "dft", "known_error": "In our tests of HSE06 on 19 crystals without moments, the electronic permittivity was typically 2% from the measured one, and at worst 35% too low."}, "notes": ["The indices and the reflectance, at normal incidence, hold well below the gap and above the vibrations, and the polarisability is by Clausius and Mossotti's relation. A single permittivity is a mean over directions, and the single index and the reflectance follow from the mean electronic permittivity. The principal indices are listed lowest first, and the birefringence is their spread.", "Tensors have x along a and y in the plane of a and b, and a Born tensor is that of the atom at its site's listed position, with a row for each direction of the field.", "The structure's stability wasn't tested in HSE06.", "The remaining notes are on the crystal's structure and ground state.", "The gap in r²SCAN is typically 20 to 30% too narrow, by our tests."], "caution": "Some of these results are doubtful; see the notes after them.", "structure": {"cell": {"a": 4.102, "c": 32.097}, "sites": [["La", "6c", 0, 0, 0.1196], ["Zn", "6c", 0, 0, 0.3044], ["As", "6c", 0, 0, 0.3857], ["O", "6c", 0, 0, 0.1941]], "relaxed_in": "r²SCAN", "starting_structure": "a calculated one from the Alexandria database"}, "values": {"electronic_permittivity": 7.84, "refractive_index": 2.8, "principal_refractive_indices": [2.682, 2.856, 2.856], "birefringence": 0.175, "reflectance_below_the_gap": 0.224, "electronic_polarisability_Å3_per_formula_unit": 12.9, "electronic_permittivity_tensor": [[8.16, 0, 0], [0, 8.16, 0], [0, 0, 7.19]], "born_charges_e": [{"site": "La", "mean": 4.49, "tensor": [[3.89, 0, 0], [0, 3.89, 0], [0, 0, 5.7]]}, {"site": "Zn", "mean": 1.71, "tensor": [[1.96, 0, 0], [0, 1.96, 0], [0, 0, 1.22]]}, {"site": "As", "mean": -2.82, "tensor": [[-2.93, 0, 0], [0, -2.93, 0], [0, 0, -2.58]]}, {"site": "O", "mean": -3.39, "tensor": [[-2.91, 0, 0], [0, -2.91, 0], [0, 0, -4.35]]}]}, "ground_state": {"method": "r²SCAN", "program": "dft", "energy_above_hull_meV_per_atom": 27, "magnetic_order": "none"}, "notes_on_the_results": {"notes": ["Those differ slightly, which adds to the error of any difference between the runs, and can by itself fail a check.", "The field's k-mesh was a little too coarse. So HSE06's response is corrected by two thirds of the change that r²SCAN shows from that mesh to a converged one, since HSE06's electronic permittivity changed by about that share in our tests. Uncorrected, the mean electronic permittivity is 7.65.", "Where the gap without exact exchange is narrow or closed, as it is here, HSE06's electronic permittivity can be far off.", "The remaining notes are on the crystal's structure and ground state.", "The crystal lies 27 meV per atom above another structure of this formula, one from the Materials Project in space group P4/nmm."]}, "run_times": {"this_property": ["HSE06 single point (8 atoms, 64 k-points): 9 s on 16 vCPUs (Intel Xeon).", "HSE06 DFPT permittivity and Born charges with their ground state (8 atoms, 64 k-points): 9.1 min on 16 vCPUs (Intel Xeon).", "r²SCAN DFPT permittivity and Born charges with their ground state (8 atoms, 64 k-points): 63 s on 4 vCPUs (AMD EPYC).", "r²SCAN DFPT permittivity and Born charges with their ground state (8 atoms, 169 k-points, further k-points of its own for the field's response): 18 s on 16 vCPUs (AMD EPYC).", "Together these used 2.6 vCPU-hours."]}}